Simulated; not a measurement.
{"formula": "CsRb2Ag2Cl7", "space_group": "I4/mmm", "property": "band gap", "method": {"name": "HSE06, without phonons or spin–orbit coupling", "program": "dft", "known_error": "In our tests HSE06 closed several narrow gaps, of up to 0.3 eV, and an optical one of 0.75 eV. A zero can also be false where the real crystal has a lower symmetry."}, "notes": ["The calculation keeps the crystal's symmetry, so it could miss a gap that needs orbitals or charges to order, or atoms to pair."], "caution": "The crystal's structure or ground state is in some doubt; see the notes after the results.", "structure": {"cell": {"a": 5.092, "c": 26.024}, "sites": [["Cs", "2a", 0, 0, 0], ["Rb", "4e", 0, 0, 0.1808], ["Ag", "4e", 0, 0, 0.4026], ["Cl", "2b", 0, 0, 0.5], ["Cl", "4e", 0, 0, 0.3048], ["Cl", "8g", 0, 0.5, 0.0957]], "relaxed_in": "r²SCAN+rVV10", "starting_structure": "a calculated one from the Alexandria database"}, "values": {"band_gap_eV": 0.0}, "ground_state": {"method": "r²SCAN+rVV10", "program": "dft", "energy_above_hull_meV_per_atom": 5, "band_gap_eV": 0.0, "magnetic_order": "none"}, "notes_on_the_results": {"notes": ["The remaining notes are on the crystal's structure and ground state.", "By the formula's charges, there are holes on its Ag or its anions, which r²SCAN+rVV10 may spread too far. So the real crystal may have moments or a gap, as most other salts with such holes do in our calculations."]}, "run_times": {"this_property": ["HSE06 single point with band energies (12 atoms, 49 k-points, bands at 4 k-points): 18 s on 16 vCPUs (Intel Xeon).", "HSE06 single point (12 atoms, 49 k-points): 17 s on 16 vCPUs (Intel Xeon).", "Together these used 9.3 vCPU-minutes."]}}